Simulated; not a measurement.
{"film": "amorphous In–W oxide (In:W = 5:1)", "defect": "one H in an oxygen vacancy", "series": "Single H atoms in oxygen vacancies in amorphous In–W oxide (In:W = 5:1), from site to site", "method": "Plane-wave PAW DFT in our DFT code, at the one k-point (¼, ¼, ¼) and at the film's own fixed lattice. r²SCAN found the structures, with the middle of a smooth cutoff at 330 eV in the searches and then at 540 eV. HSE06, DD-PBE0 and HISS are single points at those structures, at 510 eV. DD-PBE0 has 1/ε∞ = 0.258 of exact exchange, by the film's calculated ε∞, and HISS is a double range-separated hybrid. An even number of electrons was relaxed without spin, and then tested for a lower magnetic state in r²SCAN, but in the hybrids' single points only at saddles with a narrow gap, and where W has about a fifth or more of r²SCAN's highest filled level. \"HSE06, relaxed\" is no single point, but has each structure converged again in HSE06. At each charge DFT relaxed starting structures about the site, and for a full shell that stayed there a learned potential proposed more. The lowest form at the site was taken, which needn't be the lowest in the cell. Where hops were searched, it then settled, step by step, into any lower minimum that it reaches with its electrons kept, either over less than 0.2 eV or, if that minimum is no hop away, by a way no higher than its lowest hop. Values are for the settled form unless they say otherwise. No search was made for single electrons on one or two W ions, which r²SCAN may not hold. Only forms with the H on metal were searched, and a hydroxyl beside trapped electrons may lie lower, as one did by 1.1 eV in r²SCAN in a cell of amorphous SnO₂. Further electrons count as the defect's if a metal within 4.2 Å of the H has a good share of them, so their trap may be a new bond beside it. Some starts at −1 moved metals, an O or the H by 1 to 3 Å to make room for one, and how fast such a form arises is unknown. The learned potential followed up only the first round of those starts, and only where that gave a new or lower form. A formation energy has the Fermi level at the conduction edge, counts O from ½O₂ and H from ½H₂ at rest, and has Kumagai and Oba's correction for a charge's images. A level (q/q′) is the Fermi level at which those charges tie. Levels are counted from the same method's conduction edge in the perfect cell, with its atoms at rest, so a negative one is in the gap and a positive one in the band. That edge is at Γ, from a 2×2×2 mesh. Electrons that spread over more than a quarter of the atoms are the band's, and give no value. Atoms' shares and charges, lengths and harmonic wavenumbers are r²SCAN's. A free energy adds the ideal gas and three modes for each atom that comes or goes, and no other change in the film's vibrations or edges. To see whether the glass itself had relaxed, each full shell's form was undone, with any missing O put back in the best of up to 25 holes. A form one hop away wasn't, and may include such a gain. It's the end of one of the lowest few hops, and others may end lower. A metal counts as bonded to O and to H within 2.65 and 2.45 Å for In and 2.55 and 2.25 Å for W. A bond to O is broken or made if it passes that by 0.15 Å on both sides. Coordinates are in Å from the O, the vacant site, the H or the middle of two H.", "film's_making": "The film is modelled by 6 cubic and periodic cells of 165 atoms, with no surface and no hydrogen of their own. They're fully oxidised (In at +3, W at +6), so no cation dopes them, and they have no carriers. A learned potential cooled each from a melt, at 30 K/ps from 1,900 to 700 K, at no pressure. Its cations began mixed at random, and cells so small can't show whether they would separate. r²SCAN relaxed the cells to zero pressure, though a cube keeps a shear stress, mostly of 1 to 2 GPa, and aged them: it put a vacancy (neutral, and +2) or a proton at each O, or a hydride beside each metal atom, relaxed, undid that and relaxed again, and kept forms that were over 0.04 eV lower with no O–O or metal–metal bond. A wider search can still find lower ones. A sputtered or ALD film isn't made so, and its structure may differ.", "known_errors": "A random sample of defects was repeated, across some tens of amorphous oxides of In or Sn with various other cations. At the same structures, 34 r²SCAN levels differed in VASP by 0.03 eV, and 70 formation energies by 0.05 (root mean squares; 2 and 4% of the gap). From each method's conduction edge, 136 levels lay on average 0.53 eV higher in r²SCAN than in the RPA with G₀W₀'s edge, and 0.38 higher in HSE06 (20 and 14% of G₀W₀'s gap). DD-PBE0's and HISS's differed from the RPA's by 2 and 4% of it (root mean squares), though their gaps are 19 and 23% wider. None of those was a one-electron level, or that of a hydroxyl's own search. The following tests are of the same methods in amorphous In–Ga–Zn oxides, and not in this film. At 34 sites r²SCAN's search was repeated with twice the effort and another seed. Of their 60 forms, 49 kept their energy within 0.05 eV. Seven came out lower, by up to 0.4 eV (about 30% of r²SCAN's gap), and four higher, by up to 0.75. Forms in five compositions were relaxed again in cells eight times as large, in r²SCAN at the lower cutoff and with no new search. Some bare vacancies then gave their electrons to the band, and fell by 0.4 to 1.5 eV (30% of r²SCAN's gap or more), so the small cell can hold forms that a film wouldn't. They were all three neutral ones whose filled level lay within 0.3 eV of the conduction edge, three of 13 from there to 0.7, and seven of nine at +1 within 0.6, but none of 13 deeper forms. With electrons kept at the defect, 39 levels moved by 0.05 eV (root mean square; 4% of that gap), and 81 formation energies by 0.06, but 20 others, in which more than five atoms move over 0.5 Å, by 0.18 (15%). Those tests were made before starts that rearrange the film were added at −1. With about twice the starts, that form's energy then stayed within 0.05 eV at 11 of 16 sites, fell at two, by up to 0.7 eV (about half of r²SCAN's gap), and rose at three, by up to 0.5. In cells eight times as large, 20 forms with two electrons trapped beside one H were relaxed again too. Five of the nine whose filled level lay over r²SCAN's conduction edge or within 0.3 eV of it gave them to the band, but none of 11 deeper ones. With their electrons kept, their levels moved by 0.05 eV (root mean square; 3% of r²SCAN's gap).", "lab_check": "Nothing that this method gives for defects in this film has been checked against measurements. Against six measured amorphous oxides with Sn or Mg, HSE06's gaps were on average 31% too narrow, and HISS's and DD-PBE0's 12 and 15% off (root mean squares). What follows is of the same method in oxides of In, Ga and Zn alone. We found no measured thermodynamic level or formation energy of this defect in an amorphous film, so those and their trends with composition are unchecked. In crystalline ZnO, r²SCAN makes H on an O site a shallow donor, as is observed. Five of hydrogen's harmonic wavenumbers in crystalline ZnO and In₂O₃ were 5.3% from measured ones in r²SCAN (root mean square, with the stretches' anharmonicity taken out), which just misses our bar of 5%. This defect's two were 8% low and 5% high. HSE06's gap of amorphous InGaZnO₄ is 21% under measured ones, and DD-PBE0's and HISS's are 8 to 9% over.", "cell": {"atoms": "In50 W10 O105", "side_Å": 13.13, "film's_density_g/cm³": 6.73}, "site": "cell 3, site 64 (In3), an O that was chosen at random, apart from its cell's others", "that_O_in_the_perfect_film": {"its_metals_(and_how_many_O_each_has)": "In at 2.04 Å (5 O), In at 2.06 Å (6 O), In at 2.08 Å (6 O)", "Bader_charge_e": -1.28, "electron's_potential_energy_over_the_mean_at_O_eV": 0.47, "atoms_within_3.5_Å_xyz": "O 0.00 0.00 0.00; In -0.50 0.41 1.93; In 1.81 -0.80 -0.59; In -1.63 -0.17 -1.29; O -1.81 1.90 -1.08; O 2.56 1.22 -0.57; O -1.45 -1.62 1.95; O 1.04 -2.81 -0.22; O 1.10 -0.68 -2.73; O -1.28 -2.26 -1.74; O 2.59 -0.95 1.49; O 0.53 2.39 2.06; O -3.28 -0.29 0.20; In 1.75 2.83 0.30; O -2.15 1.59 2.11; In -1.18 -3.20 0.34"}, "cell's_gap_eV": {"r²SCAN": 1.88, "HSE06": 2.87, "DD-PBE0": 3.65, "HISS": 3.78, "HSE06, relaxed": 2.92}, "calculated_static_permittivity_in_the_correction": 15.1, "charges": [{"charge": "+1", "starting_structures": "24", "hydrogen_is": "H on metal", "hydrogen": [{"nearest_O_Å": 2.628, "its_metals": "In at 1.88 Å (4 O), In at 2.03 Å (5 O), In at 2.33 Å (5 O)", "Bader_charge_e": -0.47}], "from_the_chosen_site_Å": 0.19, "film's_change": {"furthest_move": "O by 0.55 Å", "move_over_0.5_Å": "1 O"}, "atoms_within_3.5_Å_xyz": "H 0.00 0.00 0.00; In -0.58 0.53 1.70; In 1.76 -0.72 -0.72; In -1.78 -0.11 -1.49; O -1.52 1.90 -0.99; O -1.51 -1.51 1.72; O 0.94 -2.65 -0.35; O 2.42 1.31 -0.72; O 0.85 -0.51 -2.72; O 2.52 -0.83 1.32; O 0.46 2.49 1.82; O -1.39 -2.16 -1.82; O 0.55 -0.39 3.24; O -3.31 -0.20 0.05; O -2.24 1.69 1.93; In -1.31 -3.16 0.20; In 1.74 3.01 0.10", "H's_wavenumbers_cm⁻¹": [1376, 815, 683], "formation_energy_eV": {"r²SCAN": 3.33, "HSE06": 3.36, "DD-PBE0": 3.72, "HISS": 4.0, "HSE06, relaxed": 3.4}, "of_which_the_images'_correction_in_r²SCAN_eV": 0.09, "a_lower_form_one_hop_away": {"hop": "from H on metal to a hydroxyl", "barrier_in_r²SCAN_eV": 1.09, "formation_energy_eV": {"r²SCAN": 3.01, "HSE06": 3.08, "DD-PBE0": 3.47, "HISS": 3.98, "HSE06, relaxed": 3.1}}, "to_add_for_a_free_energy_eV": {"for its H, against 0.05 bar of H₂": {"100 °C": 0.29, "250 °C": 0.41}, "note": "Those two gases can't be in equilibrium together. In H₂, water sets a far lower potential for O, which wasn't calculated."}}, {"charge": "0", "starting_structures": "10, of which 8 gave electrons to the conduction band", "hydrogen_is": "H on metal", "hydrogen": [{"nearest_O_Å": 2.433, "its_metals": "In at 1.81 Å (4 O), In at 1.94 Å (4 O)", "Bader_charge_e": -0.46}], "trapped_electrons": {"of_the_highest_filled_level": "In with 3 O has 41% (and gains 0.55 e), In with 5 O has 4% (and gains 0.09 e)", "closest_of_those_metals": "In–In at 3.89 Å, against 3.68 in the perfect film"}, "from_the_chosen_site_Å": 0.49, "film's_change": {"furthest_move": "O by 2.62 Å", "move_over_0.5_Å": "8 O and 2 In", "bonds_broken": "6 In–O", "bonds_made": "6 In–O and 2 W–O"}, "trapped_electrons'_Kohn–Sham_level_eV": {"r²SCAN": -1.33, "HSE06": -1.87, "DD-PBE0": -2.62, "HISS": -2.48, "HSE06, relaxed": -1.84}, "formation_energy_eV": {"r²SCAN": 5.09, "HSE06": 5.11, "DD-PBE0": 5.14, "HISS": 5.54, "HSE06, relaxed": 5.09}}, {"charge": "−1", "starting_structures": "105, of which 55 gave electrons to the conduction band, 11 trapped their charge elsewhere in the film and 5 went to another place or bonding", "hydrogen_is": "H on metal", "hydrogen": [{"nearest_O_Å": 2.364, "its_metals": "W at 1.94 Å (5 O), In at 2.16 Å (4 O), In at 2.35 Å (5 O)", "Bader_charge_e": -0.52}], "trapped_electrons": {"of_the_highest_filled_level": "In with 4 O has 21% (and gains 0.67 e), In with 4 O has 12% (and gains 0.49 e)", "closest_of_those_metals": "In–In at 2.95 Å, against 3.62 in the perfect film"}, "from_the_chosen_site_Å": 2.19, "film's_change": {"furthest_move": "O by 1.36 Å", "move_over_0.5_Å": "8 O and 2 In", "bonds_broken": "4 In–O", "bonds_made": "8 In–O and 1 W–O"}, "atoms_within_3.5_Å_xyz": "H 0.00 0.00 0.00; W -0.21 -0.15 -1.93; In 1.02 -0.72 1.77; In -2.20 -0.29 0.79; O 0.22 -1.83 -1.48; O -2.08 -0.15 -1.38; O -0.45 1.89 -1.69; O 1.49 0.45 -2.32; O -1.95 1.71 1.25; O 2.01 1.19 1.72; O 2.81 -1.26 0.64; O -2.07 -2.34 0.38; O 0.32 -2.84 1.79; In -1.22 3.16 -0.10", "H's_wavenumbers_cm⁻¹": [1283, 892, 770], "trapped_electrons'_Kohn–Sham_level_eV": {"r²SCAN": -0.85, "HSE06": -1.41, "DD-PBE0": -2.14, "HISS": -1.92, "HSE06, relaxed": -1.49}, "formation_energy_eV": {"r²SCAN": 4.3, "HSE06": 4.05, "DD-PBE0": 3.74, "HISS": 4.25, "HSE06, relaxed": 4.0}, "of_which_the_images'_correction_in_r²SCAN_eV": 0.07, "to_add_for_a_free_energy_eV": {"note": "Those two gases can't be in equilibrium together. In H₂, water sets a far lower potential for O, which wasn't calculated."}}], "level_(+1/−1)_from_the_conduction_edge_eV": {"r²SCAN": 0.49, "HSE06": 0.35, "DD-PBE0": 0.01, "HISS": 0.12, "HSE06, relaxed": 0.3}, "that_level_with_the_lower_forms_one_hop_away_eV": {"r²SCAN": 0.65, "HSE06": 0.48, "DD-PBE0": 0.14, "HISS": 0.14, "HSE06, relaxed": 0.45}, "stable_charge_at_the_conduction_edge,_before_any_hop": {"r²SCAN": "+1", "HSE06": "+1", "DD-PBE0": "+1", "HISS": "+1", "HSE06, relaxed": "+1"}, "those_methods_agree_on_it": true, "formation_energy_of_this_site's_vacancy_with_no_H,_before_any_settling_elsewhere,_by_charge_eV": {"+2": {"r²SCAN": 4.25, "HSE06": 4.51, "DD-PBE0": 5.25, "HISS": 5.69, "HSE06, relaxed": 4.58}, "0": {"r²SCAN": 3.24, "HSE06": 3.03, "DD-PBE0": 3.06, "HISS": 3.53, "HSE06, relaxed": 3.02}}, "energy_of_filling_it_from_H₂,_for_each_H,_with_electrons_at_the_conduction_edge_eV": {"from charge 0 to +1": {"r²SCAN": 0.08, "HSE06": 0.33, "DD-PBE0": 0.66, "HISS": 0.47, "HSE06, relaxed": 0.38}, "from charge +2 to +1": {"r²SCAN": -0.93, "HSE06": -1.15, "DD-PBE0": -1.53, "HISS": -1.69, "HSE06, relaxed": -1.18}}, "note_on_the_runs": "A run of rough relaxations has up to four, with the time of all and the steps of the longest.", "run_times": ["rough r²SCAN relaxations of a search, in our DFT code, 68 runs (165 atoms): 64 to 2,701 s each on 4 vCPUs (AMD EPYC, AMD EPYC 9755, Intel Xeon).", "relaxations with a learned potential, and not DFT, 2 runs (165 atoms): 5 to 8 s each on one shared H100.", "r²SCAN relaxation and single point, in our DFT code, 6 runs (165 atoms): 229 to 935 s each on 8 vCPUs (AMD EPYC, AMD EPYC 9755).", "single points in HSE06, DD-PBE0, HISS, with the search for lower states, in our DFT code, 5 runs (165 atoms): 44 to 120 s each on one H100.", "HSE06 relaxation and single point, in our DFT code, 5 runs (165 atoms): 24 to 48 s each on one H100.", "r²SCAN force constants by finite differences, in our DFT code, 3 runs (165 atoms): 263 to 326 s each on 8 vCPUs (AMD EPYC 9755).", "the molecule O₂ in each method, in our DFT code (2 atoms): 322 s on 8 vCPUs (Intel Xeon).", "the molecule H₂ in each method, in our DFT code (2 atoms): 44 s on one H200.", "single points in r²SCAN, HSE06, DD-PBE0, HISS, with the search for lower states, in our DFT code (165 atoms): 134 s on one H100.", "single points in HSE06, with the search for lower states, in our DFT code (165 atoms): 40 s on one H100."]}